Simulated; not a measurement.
{"formula": "CaYPd2Ga2", "space_group": "P-3m1", "property": "optical response and colour of a metal", "method": {"name": "r²SCAN", "program": "dft", "known_error": "In our tests on 21 metals, its reflectance near 633 nm missed the measured one by 4 percentage points in the median, but by 19 to 28 in copper, TiN and AuAl₂, and in an earlier test by 38 in VN."}, "notes": ["The spectrum is that of independent particles, without local fields or spin–orbit coupling. The free electrons' damping isn't calculated, but taken as 0.1 eV. The transitions between bands are smeared by 0.1 eV, and their lifetimes, which would smooth peaks and dips, are left out.", "A reflectance is a flat surface's at normal incidence, and the colour is that of its mirror reflection in daylight. They and ε are means over polarisations. The film is free-standing and has that mean ε, and the sunlight is AM1.5G. The sphere is far smaller than the wavelength, and a value for a range is a mean over photon energy.", "The lowest plasmon is taken as the first energy at which ε₁ rises through zero with an ε₂ under 2, or under 5 if that zero is sharp. The strongest peak of energy loss can lie far higher. Over 8 eV ε₁ often grazes zero, so the plasmon can be many eV wide, and another zero could have counted. Its energy hasn't been tested against measurement."], "structure": {"cell": {"a": 4.412, "c": 7.391}, "sites": [["Ca", "1a", 0, 0, 0], ["Y", "1b", 0, 0, 0.5], ["Pd", "2d", "1/3", "2/3", 0.2746], ["Ga", "2d", "1/3", "2/3", 0.7347]], "relaxed_in": "r²SCAN", "starting_structure": "a calculated one from the Alexandria database"}, "values": {"unscreened_plasma_energy_of_free_electrons_eV": 5.49, "least_unscreened_plasma_energy_over_polarisations_eV": 4.15, "polarisation_of_plasmon_and_onset": "across c", "lowest_plasmon_eV": 12.67, "interband_onset_eV": null, "reflectance_percent": {"450 nm": 46, "550 nm": 60, "633 nm": 65, "650 nm": 66}, "permittivity_at_633_nm": {"ε1": -7.0, "ε2": 6.8}, "interband_ε2": {"0.5 eV": 67, "0.75 eV": 28, "1 eV": 28, "1.25 eV": 20, "1.5 eV": 10, "2 eV": 6.2, "3 eV": 5.9, "5 eV": 5.9}, "plasmonic_quality_−ε1/ε2_at_633_nm": 1.0, "colour_CIELAB": {"L*": 82, "a*": -2, "b*": 13, "C*": 13}, "sunlight_absorbed_by_an_opaque_piece_percent": 33, "daylight_through_a_10_nm_film_percent": 47, "width_of_hyperbolic_range_eV": 0.0, "absorption_of_a_small_sphere_in_water_um2_per_um3": {"400 to 700 nm": 35, "700 to 1350 nm": 5.2}, "mean_interband_ε2_from_800_to_2500_nm": 27}, "ground_state": {"method": "r²SCAN", "program": "dft", "energy_above_hull_meV_per_atom": 43, "magnetic_order": "none"}, "notes_on_the_results": {"notes": ["The free electrons' plasma energy is 5.49 eV (6.0 across c and 4.1 along c). The plasmon is given for light polarised across c, where the crystal conducts best. That polarisation's ε₁ first rises through zero at 3.20 eV, but with an ε₂ of 4.6 that is too damped to count as a plasmon. With such a loss a zero counts only if its width is under a fifth of its energy, and this one's width is 1.71 eV. The lowest zero that is sharp, or has little loss, is the plasmon at 12.67 eV.", "Up to 8 eV, the mean ε₂ of the transitions between bands has a local peak of 8.7 at 2.4 eV. For light polarised across c, the ε₂ of the transitions between bands is already over 1 at 0.3 eV, the lowest energy that is looked at, so no onset is given. A clear window, in which it stays under 1 just above the plasmon, is looked for only where the plasmon lies under 5 eV.", "At 633 nm, by axis, ε is −11 + 5.7i across c and 1.4 + 9.0i along c. Depending on the polarisation, it reflects 78% across c and 38% along c, a contrast of 40 points.", "Between 0.5 and 5 eV, a small sphere of it in water absorbs with its most prominent peak at 2.72 eV, where its cross-section for each volume is 50 μm² per μm³ and ε is −2.3 + 4.3i for the polarisation that absorbs most. By 5 eV that cross-section has risen further, to 60. The sphere's plasmon needs ε₁ near −3.5 and a small ε₂.", "From 3.20 eV to 4.80 eV, ε₁ is negative for one polarisation and positive for another, and that is the widest of several such stretches. But to count as hyperbolic it has to be larger in size than ε₂ in both, and no such range is 0.05 eV wide. Within that stretch it comes nearest at 3.48 eV, where ε is 1.8 + 5.4i across c and −2.4 + 7.3i along c."]}, "run_times": {"this_property": ["r²SCAN single point with independent-particle optics (6 atoms, 576 k-points, 101 bands, k·p interpolation between the k-points): 69 s on 4 vCPUs (AMD EPYC)."]}}